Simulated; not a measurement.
{"formula": "Cs3NaNp3S8", "space_group": "R-3m", "property": "magnetic ordering temperature, exchange couplings and magnons", "method": {"name": "r²SCAN linear response, with a classical Monte Carlo", "program": "The DFT code and UppASD 6.0.2", "known_error": "Our tests had too few crystals with such spins to give its error."}, "notes": ["These values belong to the calculated collinear order, which may well not be the real one, and another order would have others.", "The spins are turned slightly, with all the electrons free to relax, and the energy is mapped on E = −Σ J e·e over pairs of unit vectors, so a positive J favours parallel spins.", "The response is on a k-mesh of 50 points, with 162 empty bands and a smearing of 0.05 eV.", "The Curie–Weiss temperature is much rougher than an ordering temperature, and can have the wrong sign where couplings compete.", "With the same couplings, quantum spins S would have mean-field and Curie–Weiss temperatures (S + 1)/S times as large as these classical ones.", "The remaining notes are on the crystal's structure and ground state.", "A partly filled 5f shell has several states in r²SCAN, and a calculation can end in one that is up to 0.1 eV per atom above the lowest, with another gap and another ranking of the magnetic orders.", "The ground state's moments on neptunium are the spins alone, without the orbital moments that spin–orbit coupling brings. The real moments on neptunium, and their order, may be quite different, or they may vanish.", "r²SCAN puts the filled 5f levels of neptunium too high and the empty ones too low, so the real gap may be much wider than r²SCAN's.", "With spin–orbit coupling a gap in r²SCAN+rVV10 is usually too narrow, so it needn't be nearer the real one than the gap without.", "r²SCAN+rVV10 can choose the wrong magnetic order, or give one to a crystal that really has none."], "caution": "Some of these results are doubtful; see the notes after them.", "values": {"curie_temperature_K": null}, "structure": {"cell": {"a": 8.138, "c": 23.971}, "sites": [["Cs", "9d", 0.5, 0, 0.5], ["Na", "3a", 0, 0, 0], ["Np", "9e", 0.5, 0, 0], ["S", "6c", 0, 0, 0.2717], ["S", "18h", 0.1554, 0.8446, 0.6072]], "relaxed_in": "r²SCAN+rVV10", "starting_structure": "a calculated one from the Alexandria database"}, "ground_state": {"method": "r²SCAN+rVV10", "program": "dft", "energy_above_hull_meV_per_atom": 32, "magnetic_order": "ferrimagnetic"}, "notes_on_the_results": {"notes": ["Because of the f moments of Np, none of the figures below is given as a value.", "In this calculation it is an insulator. Its spins are Np 2.96 μB, with what they induce around them. Spin–orbit coupling is left out, and the functional describes the f moments of Np badly, so what follows may be far from the truth.", "The chief couplings in meV, each with the first atom's number of such neighbours and how their spins lie: Np–Np +6.72 (4 at 4.07 Å, 67% opposed), +0.04 (4 at 7.05 Å, 67% opposed), −0.15 (4 at 8.14 Å, parallel), −0.05 (2 at 8.14 Å, parallel).", "All of one atom's couplings add up to: Np −8.97 meV. In such a sum each counts as positive where it favours this order. The model fades them out between 7 and 14 Å, and each sum is of the faded ones, though the chief couplings are given whole. Pairs that the crystal's symmetry relates have different couplings in this order, which no Heisenberg model on a rigid lattice would give. The couplings are therefore averaged, and then add up to: Np −9.69 meV. In the model, parallel spins lie 18 meV per spin below this order, with the structure held.", "Cooled in UppASD, the model ends in another collinear order, 18 meV per spin below this order. In that state the Np–Np pairs at 4.07 Å that are opposed in this order have a mean cosine of +1.00, and the Np–Np pairs at 7.05 Å that are opposed in this order have a mean cosine of +1.00. That is for the averaged couplings. With those that were calculated, a small turn lowers this order's energy markedly, so a canted state or another order may lie lower.", "In a classical Monte Carlo (UppASD) the cooled state orders at 39 K, against 102 K in mean field. That state isn't the collinear order that was calculated. Couplings from small turns may not hold so far from the calculated order, so they suggest only that turning some spins would lower it. In one direction its order has next to no stiffness, since its layers or chains are hardly coupled or since couplings cancel, and a lone layer or chain of such spins never quite orders. So the Monte Carlo's figure is only an estimate: the temperature at which the order spreads across the finite sample that was simulated, or across one of its layers. Whether and where the real crystal orders would depend on its anisotropy and on quantum fluctuations, which are left out. The Curie–Weiss temperature is +102 K for these classical spins. In a ferrimagnet the Curie–Weiss temperature describes only the susceptibility far above the transition, and says little about the transition itself.", "In our tests this response put near neighbours' couplings up to about 4 meV too far in favour of the order that it started from. With couplings as weak as these, that can decide whether the order is stable, and raise its temperature and its magnons' energies and speeds."]}, "run_times": {"this_property": ["r²SCAN single point (15 atoms, 50 k-points, spin-polarised, light settings): 50 s on 16 vCPUs (AMD EPYC).", "r²SCAN single point with exchange couplings (15 atoms, 50 k-points, spin-polarised): 3.3 min on 32 vCPUs (AMD EPYC).", "UppASD, classical Heisenberg Monte Carlo temperature scan with the model's ground state (3 spins and 99 couplings per cell, supercells of some thousands of spins): 1.8 min on 16 vCPUs (AMD EPYC).", "Together these used 2.5 vCPU-hours."]}}